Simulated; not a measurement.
{"formula": "MoRhPd4", "space_group": "P2/m", "property": "electric field gradients and quadrupole couplings", "method": {"name": "r²SCAN", "program": "our DFT code", "known_error": "In our tests on 74 crystals, none a known magnet or with a U, 83 quadrupole couplings lay typically 10% from the measured ones, but small ones can be far off, and in four salts with nearly degenerate d orbitals Fe's Mössbauer splittings were mostly 1.6 to 3 times too large."}, "notes": ["The gradients are for atoms at rest. Vzz is the tensor's principal value of largest size. A coupling is the size of eQVzz/h, for the isotope's tabulated quadrupole moment Q (Stone, IAEA, INDC(NDS)-0833, 2021). A site's number counts its element's sites in the structure's order.", "The gradients are those of the magnetic state, whose order, uneven filling of the orbitals or slight distortion can give a site a gradient or an asymmetry that the structure's symmetry forbids. Where it makes a site's atoms differ, the largest is given. An NQR line leaves out the hyperfine field of that order, which would split it."], "caution": "Some of these results are doubtful; see the notes after them.", "structure": {"cell": {"a": 4.761, "b": 2.75, "c": 6.745, "beta": 90.18}, "sites": [["Mo", "1a", 0, 0, 0], ["Rh", "1e", 0.5, 0.5, 0], ["Pd", "2m", 0.3274, 0, 0.3252], ["Pd", "2n", 0.1667, 0.5, 0.6717]], "relaxed_in": "r²SCAN", "starting_structure": "a calculated one from the Alexandria database"}, "values": {"sites": {"Mo": {"Vzz_1e21_V_per_m2": -4.26, "asymmetry": 0.42, "Vzz_axis": "along b (towards a neighbouring Mo)", "isotope": "95Mo", "quadrupole_coupling_size_MHz": 2.26, "highest_NQR_line_MHz": 0.657}, "Rh": {"Vzz_1e21_V_per_m2": 3.82, "asymmetry": 0.69}, "Pd1": {"Vzz_1e21_V_per_m2": 5.75, "asymmetry": 0.36, "isotope": "105Pd", "quadrupole_coupling_size_MHz": 91.8, "highest_NQR_line_MHz": 26.9}, "Pd2": {"Vzz_1e21_V_per_m2": 5.55, "asymmetry": 0.28, "isotope": "105Pd", "quadrupole_coupling_size_MHz": 88.6, "highest_NQR_line_MHz": 26.2}}}, "ground_state": {"method": "r²SCAN", "program": "our DFT code", "energy_above_hull_meV_per_atom": 85, "magnetic_order": "ferromagnetic", "kind_of_order_is_decided_in_this_method": false}, "notes_on_the_results": {"notes": ["By Löwdin's projections, Mo's d orbitals hold 5.08 electrons, and dxy + dx²−y² − (dxz + dyz)/2 − dz² is −0.27, with z along the axis of Vzz. These counts move charge from anions to cations, so they compare only between sites with like neighbours, and to about 0.03 electron. A positive imbalance makes Vzz more positive, but uneven p orbitals, which aren't counted, often outweigh it.", "The gradient at Pd1 and Pd2 is what is left of large parts that cancel. In our repeats of gradients over 0.3 × 10²¹ V/m² that passed our other checks, our DFT code's and VASP's sizes differed by over a quarter at 3 of 36 sites of Pd and 12 of 55 of Pt.", "At Rh, Pd1 and Pd2, a coarser mesh of k-points may change the gradient by up to a quarter, or by 0.04 × 10²¹ V/m² where it is small.", "The remaining notes are on the crystal's structure and ground state.", "The magnetic order is undecided, since the lowest states are too close to rank with confidence. DFT often gives a metal weak moments that the real one lacks, so this one's may not be real."]}, "run_times": {"this_property": ["Our DFT code, r²SCAN single point with electric field gradients, 2 runs (6 atoms, spin-polarised): 65 s (2,090 k-points) and 2.4 min (4,356 k-points) on 16 vCPUs (AMD EPYC).", "Our DFT code, r²SCAN single point (6 atoms, 972 k-points, spin-polarised): 50 s on 16 vCPUs (AMD EPYC).", "Together these used 69 vCPU-minutes."]}}